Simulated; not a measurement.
{"formula": "Mg4AlSn", "space_group": "P4/mmm", "property": "optical response and colour of a metal", "method": {"name": "r²SCAN", "program": "dft", "known_error": "In our tests on 21 metals, its reflectance near 633 nm missed the measured one by 4 percentage points in the median, but by 19 to 28 in copper, TiN and AuAl₂, and in an earlier test by 38 in VN."}, "notes": ["The spectrum is that of independent particles, without local fields or spin–orbit coupling. The free electrons' damping isn't calculated, but taken as 0.1 eV. The transitions between bands are smeared by 0.1 eV, and their lifetimes, which would smooth peaks and dips, are left out.", "A reflectance is a flat surface's at normal incidence, and the colour is that of its mirror reflection in daylight. They and ε are means over polarisations. The film is free-standing and has that mean ε, and the sunlight is AM1.5G. The sphere is far smaller than the wavelength, and a value for a range is a mean over photon energy.", "The lowest plasmon is taken as the first energy at which ε₁ rises through zero with an ε₂ under 2, or under 5 if that zero is sharp. The strongest peak of energy loss can lie far higher."], "structure": {"cell": {"a": 4.707, "c": 6.785}, "sites": [["Mg", "4i", 0, 0.5, 0.2433], ["Al", "1a", 0, 0, 0], ["Sn", "1d", 0.5, 0.5, 0.5]], "relaxed_in": "r²SCAN", "starting_structure": "a calculated one from the Alexandria database"}, "values": {"unscreened_plasma_energy_of_free_electrons_eV": 4.35, "least_unscreened_plasma_energy_over_polarisations_eV": 4.02, "polarisation_of_plasmon_and_onset": "across c", "lowest_plasmon_eV": 1.29, "interband_onset_eV": null, "width_of_clear_window_above_plasmon_eV": 0.0, "reflectance_percent": {"450 nm": 68, "550 nm": 59, "633 nm": 51, "650 nm": 48}, "permittivity_at_633_nm": {"ε1": 30, "ε2": 16}, "interband_ε2": {"0.5 eV": 24, "0.75 eV": 12, "1 eV": 4.9, "1.25 eV": 2.6, "1.5 eV": 2.4, "2 eV": 19, "3 eV": 19, "5 eV": 2.9}, "colour_CIELAB": {"L*": 81, "a*": -4, "b*": -9, "C*": 9}, "sunlight_absorbed_by_an_opaque_piece_percent": 46, "daylight_through_a_10_nm_film_percent": 11, "width_of_hyperbolic_range_eV": 0.0, "absorption_of_a_small_sphere_in_water_um2_per_um3": {"400 to 700 nm": 6.9, "700 to 1350 nm": 8.6}, "mean_interband_ε2_from_800_to_2500_nm": 7.1}, "ground_state": {"method": "r²SCAN", "program": "dft", "energy_above_hull_meV_per_atom": 89, "magnetic_order": "none"}, "notes_on_the_results": {"notes": ["The free electrons' plasma energy is 4.35 eV (4.5 across c and 4.0 along c). The plasmon is given for light polarised across c, where the crystal conducts best. With the transitions between bands, the lowest plasmon lies at 1.29 eV, where that polarisation's ε₁ rises through zero and ε₂, with the free electrons' part, is 3.8. With such a loss a zero counts only if its width is under a fifth of its energy, and this one's width is 0.20 eV, which depends on the assumed damping. By axis, the lowest plasmons are: 1.29 eV across c and 1.13 eV along c.", "Up to 8 eV, the mean ε₂ of the transitions between bands has a local peak of 47 at 2.4 eV. For light polarised across c, the ε₂ of the transitions between bands is already over 1 at 0.3 eV, the lowest energy that is looked at, so no onset is given. It is over 1 at the plasmon, so no clear window, in which it would stay under 1, opens there.", "At 633 nm, depending on the polarisation, it reflects 48% across c and 55% along c, a contrast of 6 points by the unrounded values.", "Between 0.5 and 5 eV, a small sphere of it in water absorbs with its most prominent peak at 1.21 eV, where its cross-section for each volume is 22 μm² per μm³ and ε is −3.1 + 4.4i for the polarisation that absorbs most. By 5 eV that cross-section has risen further, to 127. The sphere's plasmon needs ε₁ near −3.5 and a small ε₂.", "From 1.13 eV to 1.28 eV, ε₁ is negative for one polarisation and positive for another, and that is the widest of several such stretches. But to count as hyperbolic it has to be larger in size than ε₂ in both, and no such range is 0.05 eV wide. Within that stretch it comes nearest at 1.19 eV, where ε is −3.9 + 4.6i across c and 2.5 + 3.1i along c."]}, "run_times": {"this_property": ["r²SCAN single point with independent-particle optics (6 atoms, 392 k-points, 196-point k-mesh for the optics, 72 bands, k·p interpolation between the k-points): 60 s on 4 vCPUs (Intel Xeon)."]}}